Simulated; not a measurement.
{"film": "amorphous Y₂O₃", "gas": "Ar", "method": "Plane-wave PAW DFT in VASP 6.6.1, at Γ, in fixed periodic cells with one neutral molecule or atom of the gas. The learned potential PET-MAD-S 1.6, with D3, proposed the sites and paths, and chose the optimiser's steps. Any structure here was then relaxed on r²SCAN+rVV10's own forces, with a cutoff of 400 eV and VASP's standard PAW datasets for most non-metals. Those settings also gave the vibrations, and leave multiple bonds such as N₂'s about 1% too long. Energies are single points at those structures, with more accurate datasets and a cutoff of 600 eV, in r²SCAN+rVV10, rev-vdW-DF2, PBE0-D3(BJ) and r²SCAN. The last lacks long-range dispersion, and any of them may prefer another site or path than the first's. Spin is assumed to be absent. Energies have no zero-point or thermal term, unless they say so.", "cells": "The film is modelled by 6 periodic cells, with no surface, which were chosen from 12 for a low energy and a wide gap. First the learned potential PET-MAD-S 1.6 quenched them from the melt at a median of about 600 K/ps, with springs to keep hot anions from pairing. r²SCAN, in an earlier build of our DFT code, then aged each by keeping whichever of over 100 local disturbances lowered it, and r²SCAN+rVV10 relaxed it to zero stress. This case tried 5 of them, with their atoms relaxed again in VASP.", "check_against_measurements": "This case has no verdict of its own. r²SCAN+rVV10's medians, with zero-point energy, were compared with measurements by marks that were set beforehand. For He, Ne, H₂, O₂, Ar and N₂ in plain, melt-quenched amorphous SiO₂ they're 0.07 eV from silica glass's heats of solution on average, and five bind too strongly. That passes the mark of 0.1 eV, but is 64% of their mean size, so it shows little more than that they're small. SiO₂ of ordinary density that was built by bond switching does the same.", "known_errors": "These are in r²SCAN+rVV10, with percentages of the values' mean size. A case's cells scatter by 0.12 eV (33%) on average, as a standard deviation, so a median of five is itself rough. In cells of 22 films, nearly all of light elements, eight k-points, relaxing at the final settings, or single points in a second code (our DFT code) each moved the value by at most 0.006 eV (under 2%) on average, as did eight copies of the cell with one molecule, in the learned potential. A harder search from another seed found a site more than 0.05 eV lower in 1 of 30 cells, by 0.38 eV (57% of that one).", "film_alone": {"atoms_in_a_cell": {"O": 63, "Y": 42}, "density_g_per_cm3": 5.09, "median_gap_at_Γ_eV": {"r²SCAN+rVV10": 4.14, "rev-vdW-DF2": 3.66, "PBE0-D3(BJ)": 5.94, "r²SCAN": 4.21}}, "definitions": "A cell's energy of solution is that of moving one molecule or atom from the vacuum to the lowest site found in that cell, and is negative where it binds. The gas has to stay whole, with no new covalent bond, though it may bind to a metal's ion, and H₂O, NH₃, HF and H₂ to any cation. The potential relaxed it from dozens of starts in each cell, and r²SCAN+rVV10 from the lowest few of those. A real film also has rare sites that cells so small lack, which could hold the first of a gas more tightly. The gas's vibrations are harmonic, with the film held. One whose force constant is negative or under 0.05 eV/Å² is listed as soft, and is raised to that wherever it's used. The film's strain energy is that of its atoms as they stand, with the gas taken away, minus the relaxed film's. Two of the film's atoms count as bonded up to 0.33 Å beyond their covalent radii's sum, but not a metal to a metal, Si or Ge, nor two cations that only share an edge. A bond is listed as broken or made only if their distance also changes by more than 0.5 Å.", "cells_with_a_value": 5, "median_energy_of_solution_eV": {"r²SCAN+rVV10": 1.09, "rev-vdW-DF2": 1.2, "PBE0-D3(BJ)": 0.96, "r²SCAN": 1.37}, "methods_with_dispersion_agree": {"on_the_sign": true, "spread_eV": 0.24, "as_a_percent_of_r²SCAN+rVV10's": 22}, "r²SCAN+rVV10's_median_with_the_gas's_zero-point_energy_eV": 1.12, "by_cell": {"cell 1": {"energy_above_the_free_gas_eV": {"r²SCAN+rVV10": 1.3, "rev-vdW-DF2": 1.44, "PBE0-D3(BJ)": 1.17, "r²SCAN": 1.58}, "r²SCAN+rVV10": {"zero-point_energy_above_the_free_gas's_eV": 0.03, "gas's_wavenumbers_per_cm": [150, 160, 200], "nearest_contacts_Å": "Ar···Y 2.78, Ar···O 2.82, Ar···O 2.87, Ar···O 2.95, Ar···O 2.99, Ar···O 2.99", "gas's_Bader_charge": -0.06, "from_its_centre_to_the_untouched_film's_nearest_atom_Å": 1.41, "film's_largest_move_Å": "O 1.43", "film's_strain_energy_eV": 0.79, "part_of_that_which_stays_once_the_film_is_relaxed_without_the_gas_eV": 0.03, "film's_bonds_changed": {"broken": {"Y–O": 7}, "made": {"Y–O": 7}}, "film's_atoms_within_4_Å_of_that_centre": "Y -1.76 2.14 -0.16; O -0.09 -1.45 -2.42; O -0.77 -0.72 2.67; O 1.53 -2.49 0.38; O -2.93 0.09 0.58; O 0.60 2.86 -0.65; O 2.87 0.59 -0.69; Y 2.22 1.93 0.88; O 2.41 -0.13 1.92; Y -0.19 -3.00 -0.87; Y 2.02 -0.54 -2.40; Y 1.04 -1.78 2.48; O -2.46 1.21 -1.89; O 0.37 2.51 2.17; O -1.58 -3.16 0.73; Y -2.58 -1.68 1.94; Y -1.35 1.24 3.26; O 0.48 1.18 -3.57; Y -1.51 0.07 -3.50; O -2.46 2.48 1.80"}}, "cell 2": {"energy_above_the_free_gas_eV": {"r²SCAN+rVV10": 1.09, "rev-vdW-DF2": 1.2, "PBE0-D3(BJ)": 0.96, "r²SCAN": 1.37}, "r²SCAN+rVV10": {"zero-point_energy_above_the_free_gas's_eV": 0.03, "gas's_wavenumbers_per_cm": [110, 150, 240], "nearest_contacts_Å": "Ar···O 2.61, Ar···Y 2.83, Ar···O 2.83, Ar···Y 2.92, Ar···O 2.98, Ar···O 3.07", "gas's_Bader_charge": -0.06, "from_its_centre_to_the_untouched_film's_nearest_atom_Å": 1.84, "film's_largest_move_Å": "Y 1.26", "film's_strain_energy_eV": 0.46, "part_of_that_which_stays_once_the_film_is_relaxed_without_the_gas_eV": 0.05, "film's_bonds_changed": {"broken": {"Y–O": 4}, "made": {"Y–O": 4}}, "film's_atoms_within_4_Å_of_that_centre": "O -0.57 -1.19 -2.26; Y 0.82 -0.31 2.68; O -1.06 1.23 2.32; Y 2.01 2.08 -0.43; O 2.48 0.90 1.38; O 0.26 3.05 0.24; O -0.84 -2.89 0.65; O 2.73 0.27 -1.61; O -3.07 -0.90 0.08; O -2.32 1.95 -1.06; Y -1.96 -2.40 -1.14; O 2.01 -1.99 1.73; Y -1.69 0.56 -2.85; Y -2.97 1.23 1.04; Y 3.28 -1.00 0.30; O 2.26 -2.52 -1.00; Y 1.51 -1.51 -2.82; Y -2.37 -2.04 2.10; Y 0.31 2.93 2.41"}}, "cell 3": {"energy_above_the_free_gas_eV": {"r²SCAN+rVV10": 1.24, "rev-vdW-DF2": 1.34, "PBE0-D3(BJ)": 1.24, "r²SCAN": 1.54}, "r²SCAN+rVV10": {"zero-point_energy_above_the_free_gas's_eV": 0.03, "gas's_wavenumbers_per_cm": [130, 160, 220], "nearest_contacts_Å": "Ar···Y 2.73, Ar···O 2.77, Ar···O 2.79, Ar···O 2.85, Ar···Y 2.85, Ar···O 2.87", "gas's_Bader_charge": -0.05, "from_its_centre_to_the_untouched_film's_nearest_atom_Å": 2.14, "film's_largest_move_Å": "O 0.92", "film's_strain_energy_eV": 0.6, "film's_bonds_changed": {"made": {"Y–O": 2}}, "film's_atoms_within_4_Å_of_that_centre": "Y 2.63 0.58 0.47; O -1.94 1.30 -1.49; O -0.03 -2.35 -1.49; O -1.65 1.03 2.08; Y -1.25 -0.78 -2.44; O 1.49 -0.78 2.32; O 2.27 1.44 -1.50; Y -0.58 -0.75 3.00; O -1.56 -2.21 1.62; O 1.56 2.37 1.48; Y -2.44 2.29 0.36; O -3.11 -1.09 -1.24; O 3.24 -1.48 0.21; O -0.05 0.73 -3.55; Y -0.56 -3.70 0.12; Y -0.14 2.62 2.91; Y -3.52 -1.65 0.82"}}, "cell 4": {"energy_above_the_free_gas_eV": {"r²SCAN+rVV10": 0.38, "rev-vdW-DF2": 0.5, "PBE0-D3(BJ)": 0.46, "r²SCAN": 0.67}, "r²SCAN+rVV10": {"zero-point_energy_above_the_free_gas's_eV": 0.03, "gas's_wavenumbers_per_cm": [110, 140, 150], "nearest_contacts_Å": "Ar···O 2.91, Ar···O 2.96, Ar···O 2.99, Ar···O 3.02, Ar···O 3.04, Ar···O 3.06", "gas's_Bader_charge": -0.05, "from_its_centre_to_the_untouched_film's_nearest_atom_Å": 2.04, "film's_largest_move_Å": "O 1.22", "film's_strain_energy_eV": 0.26, "part_of_that_which_stays_once_the_film_is_relaxed_without_the_gas_eV": 0.19, "film's_bonds_changed": {"broken": {"Y–O": 1}, "made": {"Y–O": 1}}, "film's_atoms_within_4_Å_of_that_centre": "O 1.81 0.74 2.15; O -2.32 1.51 -1.05; O -2.48 -1.47 0.78; O 1.10 -2.78 0.44; O 0.50 1.24 -2.73; O -0.35 -2.19 -2.11; Y 2.66 1.56 0.24; Y 1.42 -0.80 -2.71; Y -0.78 -2.63 1.67; Y -0.44 2.82 -1.53; Y -0.42 1.07 3.03; O 1.18 3.17 -0.01; O -1.16 -0.96 3.15; O 3.28 -0.03 -1.34; Y -3.49 0.51 0.52; O -2.45 1.25 2.30"}}, "cell 5": {"energy_above_the_free_gas_eV": {"r²SCAN+rVV10": 0.53, "rev-vdW-DF2": 0.63, "PBE0-D3(BJ)": 0.77, "r²SCAN": 0.86}, "r²SCAN+rVV10": {"zero-point_energy_above_the_free_gas's_eV": 0.03, "gas's_wavenumbers_per_cm": [80, 150, 200], "nearest_contacts_Å": "Ar···O 2.84, Ar···Y 2.86, Ar···O 2.93, Ar···O 2.96, Ar···Y 3.04, Ar···Y 3.06", "gas's_Bader_charge": -0.06, "from_its_centre_to_the_untouched_film's_nearest_atom_Å": 1.04, "film's_largest_move_Å": "Y 1.92", "film's_strain_energy_eV": 0.2, "part_of_that_which_stays_once_the_film_is_relaxed_without_the_gas_eV": 0.03, "film's_bonds_changed": {"broken": {"Y–O": 9}, "made": {"Y–O": 10}}, "film's_atoms_within_4_Å_of_that_centre": "O -2.16 0.29 -1.81; Y -0.05 -0.93 -2.70; O 1.96 0.98 1.94; O 1.31 -2.20 1.49; Y -0.19 1.87 2.38; Y 2.85 -0.73 0.83; O -2.11 0.62 2.14; O 2.96 0.88 -0.56; O 0.64 1.17 -2.92; Y -2.91 1.43 0.17; O -1.34 3.01 0.49; O 0.38 -2.86 -1.71; Y 0.07 -3.62 0.45; O 2.28 -1.18 -2.85; Y 0.55 -1.57 3.50; O -2.10 -3.22 -0.50; Y -3.23 -1.67 -1.44; Y 2.90 2.64 0.65"}}}, "run_times": ["r²SCAN+rVV10 relaxation and vibrations of the free gas, in VASP (1 atoms): 98 s on 16 vCPUs (Intel Xeon).", "single points in r²SCAN+rVV10, then rev-vdW-DF2, then r²SCAN, then PBE0-D3(BJ), in VASP, 16 runs (1 to 106 atoms): 177 to 4,622 s each on 16 vCPUs (AMD EPYC, Intel Xeon).", "r²SCAN+rVV10 relaxation of the film alone, in VASP, 15 runs (105 atoms): 367 to 4,942 s each on 16 vCPUs (AMD EPYC, Intel Xeon).", "the search for sites and paths with the learned potential PET-MAD-S 1.6, 5 runs (106 atoms): 2,371 to 9,485 s each on 16 vCPUs (AMD EPYC, Intel Xeon).", "r²SCAN+rVV10 relaxation of the gas at a site, in VASP, 10 runs (106 atoms): 343 to 641 s each on 16 vCPUs (AMD EPYC, Intel Xeon).", "r²SCAN+rVV10 search for the saddle at a top, in VASP, 35 runs (106 atoms): 526 to 9,690 s each on 16 vCPUs (AMD EPYC, Intel Xeon).", "r²SCAN+rVV10 relaxations from both sides of the highest top, in VASP, 6 runs (106 atoms): 1,217 to 3,132 s each on 16 vCPUs (AMD EPYC, Intel Xeon).", "single points in r²SCAN+rVV10, in VASP, 10 runs (105 atoms): 323 to 670 s each on 16 vCPUs (AMD EPYC, Intel Xeon).", "r²SCAN+rVV10 vibrations of the gas in the held film, in VASP, 10 runs (106 atoms): 679 to 1,076 s each on 16 vCPUs (AMD EPYC, Intel Xeon)."]}